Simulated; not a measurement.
{"property": "adsorption energy", "adsorbate": "BuSH", "adsorbate_name": "butanethiol", "adsorbate_formula": "C4H10S", "surface": "bare cubic TaN(100), distorted", "series": ["Adsorption of H2S and the thiols, RSH, on bare cubic TaN(100), distorted, changing the group R", "Adsorption of BuSH on the bare (100) faces of cubic nitrides and carbides, changing the compound"], "definition": "The energy of the slab with one adsorbate, less those of the relaxed clean slab and the free adsorbate, so that a negative one means binding. It has no zero-point, thermal or spin–orbit term.", "method": "Plane-wave PAW DFT, with a dipole correction and Gaussian smearing of 0.2 eV, extrapolated to none. r²SCAN+rVV10 relaxed the slabs at a cutoff of 570 eV with a Γ-centred 3×3 mesh. rev-vdW-DF2 and vdW-DF2 each relaxed the lowest structure and its references again, with no search of its own (so a looser form may be lower in it) and with the slab scaled to its own lattice, at 510 eV (570 for vdW-DF2). The free adsorbate is in a box, at Γ with 0.01 eV of smearing, relaxed from a conformer that the learned potential OrbMol chose. The DFT code's cutoffs are the middle of a smooth edge, and its single points have its search for lower electronic states. The slab's runs have no spin.", "slab": "The slab was cut from the bulk crystal, with 3 atomic layers. The lowest is held at the bulk's places. The best arrangements from annealing with the learned potential PET-MAD-S were at most 0.01 eV lower in DFT. Its cell has 48 Ta and 48 N, and one adsorbate on one side, which is 0.65 per nm².", "search": "The learned potential PET-MAD with D3 and another learned potential proposed poses from 240 starts and 48 further moves. DFT took a few steps in 10 trials, and went on to relax 4. The search was for the whole molecule, and didn't look for its reactions, whose products may lie much lower. Starts were put in contact, so a barrier may lie between the gas and a structure here.", "known_errors": "Against 5 measured energies of small molecules on RuO₂, IrO₂ and TiN, r²SCAN+rVV10 failed our check. It missed them by 0.47 eV on average (41% of their mean), mostly binding too strongly. The other methods' errors in the energies were 31% in rev-vdW-DF2, 17% in vdW-DF2 and 36% in RPBE. None of those adsorbates had S. Against the RPA on its own structures, on Cu, Ru, Mo and TiN, r²SCAN+rVV10 bound molecules more strongly by 0.42 eV on average (44%, in 38 cases), and atoms and radicals by 0.45 eV (12%, in 17). rev-vdW-DF2 did so by 21% and 13%. In 70 random cases, two searches that were at least as thorough as this one differed by over 0.05 eV in five (by up to 1.2 eV, or about 50%), and in a sixth only one of them found a minimum with the molecule whole. So a lower structure is missed in a few per cent or more. In 25 cases, 1.3 to 2 times the area moved the energy by 0.02 eV on average (1%), and 0.19 at most. On ten metallic faces two more held layers moved CO's and O's energies by 0.06 eV on average (2%), and by 0.13 at most. ", "notes": ["Real cubic TaN has vacancies. This perfect, thin slab distorts, which lifts one top N in four and lowers the energy by about 0.17 eV for each top Ta. That pattern is this cell's, not a measured one, and an adsorbate can change it.", "The energies here count from a higher, metastable form."], "adsorption_energy_eV": {"r²SCAN+rVV10": -1.38, "rev-vdW-DF2": -1.25, "vdW-DF2": -0.92}, "agreement": "The 3 functionals agree on the sign. They span 0.46 eV, or 33% of r²SCAN+rVV10's value.", "log10_of_the_desorption_rate_per_s": {"about": "Only an estimate, which takes the binding energy for the barrier. Its prefactor of 1e16 per second is assumed, and could be off by two or three powers of ten. Each 0.1 eV of error in the energy is about another, and r²SCAN+rVV10 mostly binds too strongly, so the true rate is probably higher, and may lie outside the range. A reaction may come first.", "150 °C": {"r²SCAN+rVV10": 0, "range_over_the_functionals": [0, 5]}, "300 °C": {"r²SCAN+rVV10": 4, "range_over_the_functionals": [4, 8]}}, "in_r²SCAN+rVV10": {"geometry": {"about": "A bond here is a distance within 0.4 Å of the sum of two covalent radii, or 0.3 Å with H.", "binding": "Its S is bonded to 1 Ta of the surface.", "bonds_to_the_surface": {"adsorbate S (which had bonds to 1 C and 1 H) to surface Ta (which had 5 N among its neighbours)": {"ang": [2.63], "bond_index_ICOBI": [0.44]}}, "height_of_its_lowest_S_over_the_outermost_N_ang": 2.05, "its_most_changed_bonds_free_and_adsorbed_ang": {"S–C": [[1.82, 1.834]], "C–H": [[1.096, 1.107], [1.095, 1.099], [1.092, 1.095], [1.093, 1.091]]}, "angles_free_and_adsorbed_deg": {"at its bonded S": [[96.6], [96.7]]}, "largest_move_in_the_slab_but_for_H_ang": {"N": 0.28}, "shortest_distance_to_its_periodic_images_ang": 5.66}, "parts_of_the_energy_eV": {"straining_the_slab": 0.14, "straining_the_adsorbate": 0.05, "between_its_periodic_images_without_the_slab": 0.0, "joining_the_two_in_those_shapes": -1.57}, "rVV10's_term_within_the_whole_eV": -0.54, "bader_charges_e": {"net_on_the_adsorbate's_atoms": -0.03, "at_its_closest_bonds_before_and_after": {"adsorbate S (which had bonds to 1 C and 1 H)": [0.0, -0.07], "surface Ta (which had 5 N among its neighbours)": [1.82, 1.88]}}, "dipole_of_the_free_adsorbate_debye": 1.87, "work_function_clean_and_covered_eV": [3.35, 2.78], "d_band_centre_of_the_clean_site_from_the_fermi_level_eV": {"Ta": 0.56}, "other_relaxed_structures": [{"binding": "Its S is bonded to 1 Ta of the surface.", "closest_bonds": ["adsorbate S (which had bonds to 1 C and 1 H) to surface Ta (which had 5 N among its neighbours), 2.65 Å"], "energy_from_the_same_zero_eV": -1.35}], "structure": {"about": "In Å, from the slab's nearest atom, with z along the outward normal.", "cell_ang": [[12.409, 0.0, 0.0], [0.0, 12.409, 0.0], [0.0, 0.0, 26.0]], "adsorbate": ["C -0.99 -2.06 3.79", "C -1.64 -0.69 3.72", "C -0.64 0.42 3.41", "C -1.30 1.78 3.33", "S -0.12 3.03 2.70", "H -0.46 -2.28 2.86", "H -0.27 -2.11 4.60", "H -1.74 -2.84 3.94", "H -2.16 -0.46 4.65", "H -2.42 -0.69 2.93", "H 0.17 0.43 4.16", "H -0.13 0.18 2.46", "H -1.63 2.11 4.31", "H -2.15 1.75 2.64", "H -0.96 4.09 2.76"], "nearest_atoms_of_the_slab": ["Ta 0.00 0.00 0.00", "N -1.68 1.45 0.12", "Ta -0.02 2.92 0.07", "N -1.67 4.58 0.13", "N 1.57 1.45 0.43", "N -1.66 -1.64 0.14", "Ta 0.03 -3.29 0.03", "Ta -3.33 -0.20 0.03", "N 1.41 -1.64 0.38", "Ta -3.35 3.14 0.03", "N 1.42 4.59 0.35", "N -4.77 -1.64 0.72", "N -4.73 1.47 0.33", "Ta 0.03 6.25 0.03", "N 1.48 -4.73 0.71", "N -1.64 -4.73 0.14", "Ta -3.33 -3.08 0.03"]}}, "as_the_other_functionals_relaxed_it": {"rev-vdW-DF2": {"lattice_longer_by_percent": 0.4, "bond_from_its_S_to_Ta_ang": 2.63}, "vdW-DF2": {"lattice_longer_by_percent": 2.9, "bond_from_its_S_to_Ta_ang": 2.75, "note": "Relaxed again without the adsorbate, its slab ended 0.05 eV below its first form in this functional, and its energies count from that lower one."}}, "orbital_levels_from_the_vacuum_eV": {"about": "An empty level within 1.2 eV of the vacuum is left out.", "r²SCAN+rVV10": {"free_adsorbate": {"highest_filled": -5.72}}}, "runs_below": "They are those on the slab with its adsorbate, and any that ran out of memory. The references' had like inputs, and are left out with their warnings. The first steps were stopped after six on purpose, which the DFT code can call a failure.", "run_times": ["run in the DFT code that needed more memory, 15 runs: 126 to 809 s each on 8 vCPUs (AMD EPYC, Intel Xeon).", "relaxations with a learned potential, and not DFT (111 atoms): 24 s on one shared H100.", "search for poses with the learned potential PET-MAD-S 1.6.0 and D3 (111 atoms): 850 s on 16 vCPUs (Intel Xeon).", "r²SCAN+rVV10 first steps from several poses in the DFT code, 3 runs (111 atoms): 1,558 to 7,029 s each on 16 vCPUs (AMD EPYC, Intel Xeon).", "r²SCAN+rVV10 relaxation, 4 runs (111 atoms): 1,634 to 2,564 s each on 16 vCPUs (AMD EPYC, Intel Xeon).", "r²SCAN+rVV10 single point, 3 runs (111 atoms): 490 to 1,510 s each on 16 vCPUs (AMD EPYC, Intel Xeon).", "rev-vdW-DF2 relaxation (111 atoms): 1,286 s on 16 vCPUs (AMD EPYC).", "rev-vdW-DF2 single point (111 atoms): 250 s on 16 vCPUs (Intel Xeon).", "vdW-DF2 relaxation (111 atoms): 2,413 s on 16 vCPUs (Intel Xeon).", "vdW-DF2 single point (111 atoms): 173 s on 16 vCPUs (AMD EPYC)."]}